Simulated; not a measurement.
{"formula": "CaZnAsCl", "space_group": "R-3m", "property": "effective masses", "method": {"name": "r²SCAN+rVV10 without spin–orbit coupling or phonons, as the bare bands' conductivity masses, averaged over each edge's carriers at 300 K", "program": "The DFT code and BoltzTraP2 26.3.1", "known_error": "In our tests against HSE06 with spin–orbit coupling, r²SCAN's mean masses were 8% off for the electrons of 12 semiconductors and 13% off for the holes of nine, which were mostly too light."}, "notes": ["A carrier's mass is the harmonic mean over directions.", "The distance to the next band is the least at one k-point, among the states within 0.1 eV of the edge.", "Spin–orbit coupling splits a degenerate valence top, and can make the holes' density-of-states mass lighter.", "Values are capped at 50 mₑ. A heavier mass is only rough, and the interpolation's noise can make it far too light.", "Coordinates of k are in the reciprocal axes of the conventional cell.", "The remaining notes are on the crystal's structure and ground state.", "The gap in r²SCAN+rVV10 is typically 20 to 30% too narrow, by our tests."], "structure": {"cell": {"a": 4.122, "c": 37.528}, "sites": [["Ca", "6c", 0, 0, 0.0934], ["Zn", "6c", 0, 0, 0.3093], ["As", "6c", 0, 0, 0.3781], ["Cl", "6c", 0, 0, 0.2038]], "relaxed_in": "r²SCAN+rVV10", "starting_structure": "a calculated one from the Alexandria database"}, "values": {"electron_mass_mₑ": 0.17, "electron_masses_by_direction_mₑ": {"in the ab plane": 0.12, "along c": "over 50"}, "electron_density_of_states_mass_mₑ": 0.52, "effective_density_of_conduction_states_at_300_K_per_cm3": 9.3e+18, "conduction_bottom_at": "zone-boundary point k = (0, 0, 1.5)", "distance_to_the_next_conduction_band_eV": 1.01, "hole_mass_mₑ": 0.71, "hole_masses_by_direction_mₑ": {"in the ab plane": 0.48, "along c": "over 50"}, "hole_density_of_states_mass_mₑ": 2.0, "effective_density_of_valence_states_at_300_K_per_cm3": 7e+19, "valence_top_at": "Γ", "distance_to_the_next_valence_band_eV": 0.0}, "ground_state": {"method": "r²SCAN+rVV10", "program": "dft", "energy_above_hull_meV_per_atom": 17, "magnetic_order": "none"}, "notes_on_the_results": {"notes": ["The conduction band comes within 0.02 eV of its bottom at Γ too.", "Electrons, whose edge lies at the zone-boundary point k = (0, 0, 1.5): 0.12 mₑ in the ab plane and 2900 along c, with a harmonic mean of 0.17. Their band comes within 0.02 eV of that edge at Γ, where the gap counts as direct. Their density-of-states mass, with all bands and valleys, is 0.52 mₑ. At the edge's own wavevector, the next band lies 1.18 eV higher. Among the states within 0.1 eV of the edge, that vertical distance falls to about 1.01 eV.", "Holes, whose edge lies at Γ: 0.48 mₑ in the ab plane and 140 along c, with a harmonic mean of 0.71. Their density-of-states mass, with all bands and valleys, is 1.97 mₑ. Two bands meet at the edge, to within 5 meV."]}, "run_times": {"this_property": ["r²SCAN+rVV10 single point with band energies (8 atoms, 64 k-points, bands at 48 k-points): 13 s on 4 vCPUs (Intel Xeon).", "r²SCAN+rVV10 single point with band energies, 5 runs (8 atoms, 64 k-points): from 6 s (bands at 125 k-points) to 18 s (bands at 320 k-points) on 16 vCPUs, summing to 47 s.", "BoltzTraP2, band interpolation and Boltzmann transport (8 atoms, 3 bands, 365 irreducible k-points): 17 s on 4 vCPUs (Intel Xeon).", "Together these used 15 vCPU-minutes."]}}